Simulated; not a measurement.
{"formula": "AgAu2PS4", "space_group": "I222", "property": "spin–orbit splittings at the band edges", "method": {"name": "r²SCAN with spin–orbit coupling", "program": "dft", "known_error": "In our tests on 11 semiconductors with no atom heavier than tellurium, r²SCAN's split-off energies were typically 5% under the measured ones (in Carrier and Wei, arXiv:cond-mat/0403409), while its gaps are usually too narrow, and its spin splittings have had only one test against measurement (Sakano et al., arXiv:1205.3005)."}, "notes": ["The bands, and so the gap, were made self-consistent with spin–orbit coupling, with no atom moved.", "Coordinates of k are in the reciprocal axes of the conventional cell.", "The remaining notes are on the crystal's structure and ground state.", "r²SCAN+rVV10 puts Cu's and Ag's filled d levels too high, so such a compound's gap is typically 0.6 to 1.1 eV too narrow, and can close.", "With spin–orbit coupling a gap in r²SCAN+rVV10 is usually too narrow, so it needn't be nearer the real one than the gap without."], "values": {"r²SCAN_gap_without_the_coupling_eV": 1.47, "r²SCAN_gap_with_the_coupling_eV": 1.34, "valence_top_at": "near k = (0, 0, 0.98)", "conduction_bottom_at": "near k = (0.22, 0, 0.99)", "valence_spin_splitting_meV": 4, "valence_spin_splitting_coefficient_α_eV_Å": 0.23, "conduction_spin_splitting_meV": 100}, "structure": {"cell": {"a": 6.026, "b": 6.352, "c": 8.967}, "sites": [["Ag", "2a", 0, 0, 0], ["Au", "4h", 0.5, 0.2561, 0], ["P", "2d", 0, 0.5, 0], ["S", "8k", 0.1847, 0.3118, 0.8558]], "relaxed_in": "r²SCAN+rVV10", "starting_structure": "a calculated one from the Alexandria database"}, "ground_state": {"method": "r²SCAN+rVV10", "program": "dft", "energy_above_hull_meV_per_atom": 40, "magnetic_order": "none"}, "notes_on_the_results": {"notes": ["Without the coupling, neither edge is a threefold level that lies clear of the other bands, so no split-off energy is given.", "Spins at the valence edge: the band's two branches lie 4.2 meV apart. The edge lies 0.015 Å⁻¹ from the zone-boundary point k = (0, 0, 1), where time reversal makes them meet, and under 1 meV higher than the band there. Near that point they part by 2αk, with a linear coefficient α of 0.23 eV Å along [0 1 0], 0.15 along [0 0 1], and 0.08 at right angles to both. The edge's offset is partly in a direction with less splitting, and parts the levels only as 0.009 Å⁻¹ would at the largest α. The spins point towards the point or away from it, in a radial pattern. Their component along any one axis makes up at most 63% of their squared length, with each direction of k weighted by its splitting squared. Rashba's pattern makes up 0% of the spins' squared length, with the same weights.", "Spins at the conduction edge: the band's two branches lie 102 meV apart, with their spins along [1 0 0]. The edge is a valley away from the k-points at which time reversal makes them meet, so it has no linear coefficient. Of such points the band comes nearest to the edge at Γ, 52 meV higher, near which its branches part by 2αk, with α of 0.25 eV Å along [1 0 0], 0.16 along [0 1 0], and next to nothing at right angles to both."]}, "run_times": {"this_property": ["r²SCAN single point, 2 runs (8 atoms): 11 s (4×4×4 k-mesh) and 14 s (6×6×6 k-mesh) on 4 vCPUs (AMD EPYC).", "r²SCAN single point with band energies, 4 runs (8 atoms, 4×4×4 k-mesh): from 8 s (bands at 10 k-points) to 19 s (bands at 76 k-points) on 4 vCPUs (AMD EPYC), summing to 47 s.", "r²SCAN+SOC single point with band energies (8 atoms, 4×4×4 k-mesh, with a search for the band edges over many further k-points): 21 s on 16 vCPUs (AMD EPYC).", "Together these used 10 vCPU-minutes."]}}